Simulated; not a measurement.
{"formula": "RbScSiSe4", "space_group": "P2_1/m", "property": "Bader charges", "method": {"name": "r²SCAN+rVV10, with Bader's analysis of the density", "program": "our DFT code", "known_error": "In our tests on over 100 crystals, our DFT code's and VASP's mean charges of an element differed by 0.01 e in the median, and by about 0.3 e at most, in perchlorates, where our DFT code's match a calculation with all the electrons."}, "notes": ["A Bader charge is not an oxidation state: in a salt it's usually smaller, and in an alloy it also counts how the atoms share the space.", "Our own script averages the atoms' charges, and gives any maximum of the density on a bond between two like atoms of a non-metal or metalloid to those atoms.", "The remaining notes are on the crystal's structure and ground state.", "The gap in r²SCAN+rVV10 is typically 20 to 30% too narrow, by our tests."], "structure": {"cell": {"a": 6.389, "b": 6.889, "c": 9.141, "beta": 109.14}, "sites": [["Rb", "2e", 0.2392, 0.25, 0.054], ["Sc", "2e", 0.224, 0.25, 0.5493], ["Si", "2e", 0.7763, 0.25, 0.6615], ["Se", "2e", 0.5424, 0.25, 0.4187], ["Se", "2e", 0.5792, 0.25, 0.8238], ["Se", "4f", 0.0177, 0.504, 0.698]], "relaxed_in": "r²SCAN+rVV10", "starting_structure": "a calculated one from the Alexandria database"}, "values": {"mean_charges_e": {"Rb": 0.83, "Sc": 1.82, "Si": 2.29, "Se": -1.23}, "mean_basin_volumes_Å3": {"Rb": 28.6, "Sc": 11.5, "Si": 7.5, "Se": 35.6}}, "ground_state": {"method": "r²SCAN+rVV10", "program": "our DFT code", "energy_above_hull_meV_per_atom": 30, "magnetic_order": "none"}, "run_times": {"this_property": ["Our DFT code, r²SCAN+rVV10 single point with Bader charges (14 atoms, 96 k-points): 14 s on 16 vCPUs (AMD EPYC)."]}}